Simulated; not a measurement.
{"formula": "CdSnP2", "space_group": "I-42d", "property": "doping limits", "method": {"name": "r²SCAN+rVV10 supercells of the charged native defects, at one k-point, corrected for their size, and set against HSE06's band edges", "program": "VASP 6.6.1, with our DFT code for the band edges and the permittivity, and pydefect 0.10.1 for the correction", "known_error": "Where two crystals' limits differed by 0.75 eV or more, the one with the lower value had reached the higher measured carrier density in 26 of 26 p-type pairs, mostly against three oxides, and 36 of 47 n-type ones, and in wide gaps the limits can be too hopeful by 0.7 eV or more."}, "notes": ["The limits are from vacancies of Cd, Sn and P; interstitial Cd, Sn and P; the antisites P on Cd, P on Sn, Cd on P, Sn on Cd, Cd on Sn and Sn on P. Net charges are in brackets, with any spin. With its electrons paired, each is taken at its usual charges, or, if it has none, at growing charges of both signs, up to one that is too great for it, and beyond 4 only as far as its ions' full charges lead. Unpaired electrons are tried where one of those states has a level for them. A listed state needn't be the defect's stable one anywhere in the gap, and at a high charge may include carriers that the host traps beside it. The supercell has 48 atoms, and its images lie 11.0 Å apart. There, at one mean-value k-point, away from Γ, VASP relaxed 67 defect structures with PBEsol, and then, with r²SCAN+rVV10, each defect's best at each charge that it held. A relaxation stops, often at its first step in the second functional, once it is predicted to gain under 4 meV more in the first or 8 meV in the second, and that gain is counted. One that runs out of steps may have up to 50 meV left. The size correction (after Kumagai and Oba) uses a static permittivity of 13.2 to 13.4 by axis.", "A limit is the Fermi level at which the first of these native defects costs nothing, and says nothing of whether a dopant dissolves or is shallow."], "caution": "The crystal's structure or ground state is in some doubt; see the notes after the results.", "values": {"host_band_gap_eV": 1.2, "p_type_limit_above_valence_band_eV": 0.12, "n_type_limit_below_conduction_band_eV": -0.3, "growth_for_these_limits": "the best for each doping"}, "structure": {"cell": {"a": 5.91, "c": 11.553}, "sites": [["Cd", "4a", 0, 0, 0], ["Sn", "4b", 0, 0, 0.5], ["P", "8d", 0.2571, 0.25, 0.125]], "relaxed_in": "r²SCAN+rVV10", "starting_structure": "a calculated one from the Materials Project"}, "ground_state": {"method": "r²SCAN+rVV10", "program": "our DFT code", "energy_above_hull_meV_per_atom": 0, "magnetic_order": "none"}, "notes_on_the_results": {"notes": ["Aligned by the mean electrostatic potential, HSE06's valence-band top lies 0.24 eV below r²SCAN+rVV10's, and its conduction-band bottom 0.15 eV above r²SCAN+rVV10's, whose gap is 0.81 eV with the supercell's settings. These values leave out spin–orbit coupling, which hardly changes the ground state's gap. The chemical potentials are bounded by the crystal's competing phases, calculated in our DFT code with r²SCAN+rVV10 at 0 K. Any lower form of its own formula is ignored.", "p-type limit: 0.12 eV, counted from the valence-band top into the gap. With the Fermi level there, Sn on Cd (2+) costs nothing. By HSE06's edges that is too near the edge to tell whether p-type doping is hindered. This is in the growth that favours p-type doping most, with chemical potentials, counted from the elements at 0 K, of −0.04 eV for Cd, −0.12 eV for Sn and −0.24 eV for P, in equilibrium with solid CdP₂ from the Materials Project and solid Cd₃P₂ from the Materials Project.", "In that growth, with the Fermi level at the valence-band top, the formation energies, in the order in which the donors would pin it, are −0.24 eV for Sn on Cd (2+), 0.62 eV for interstitial Cd (2+), 1.24 eV for Cd on P (3+), 0.47 eV for P on Sn (+), 0.99 eV for Cd on P (2+, spin 1/2), 1.64 eV for P on Cd (3+), 2.30 eV for interstitial P (3+), 3.10 eV for interstitial Sn (4+), 0.79 eV for Sn on Cd (+, spin 1/2), 2.50 eV for interstitial Sn (3+, spin 1/2), 1.69 eV for P on Cd (2+, spin 1/2), 0.98 eV for the P vacancy (+), 1.97 eV for interstitial Sn (2+), 2.06 eV for interstitial P (2+, spin 1/2), 1.04 eV for Cd on P (+), 1.88 eV for interstitial Cd (+, spin 1/2), 1.93 eV for interstitial P (+), 1.97 eV for P on Cd (+) and 2.97 eV for interstitial Sn (+, spin 1/2). Where a defect costs more at a greater charge, by these energies it never takes that charge with the Fermi level in the gap. Sn on Cd (2+) has 4 P at 2.55 Å, where Cd had 4 P at 2.56 Å.", "n-type limit: −0.30 eV, counted from the conduction-band bottom into the gap, and so inside the band. Only with the Fermi level there would Cd on Sn (2−) cost nothing. By HSE06's edges that is too near the edge to tell whether n-type doping is hindered. This is in the growth that favours n-type doping most, with chemical potentials, counted from the elements at 0 K, of −0.46 eV for Cd, −0.06 eV for Sn and −0.06 eV for P, in equilibrium with solid SnP from our own calculations and solid SnP₂ (structure by analogy). The limit depends on how stable solid SnP really is, for which only a predicted structure was used.", "In that growth, with the Fermi level at the conduction-band bottom, the formation energies, in the order in which the acceptors would pin it, are 0.59 eV for Cd on Sn (2−), 0.99 eV for the Cd vacancy (2−), 2.28 eV for the P vacancy (3−), 3.36 eV for the Sn vacancy (4−), 3.49 eV for the P vacancy (4−, spin 1/2), 1.78 eV for the P vacancy (2−, spin 1/2), 3.17 eV for the Sn vacancy (3−, spin 1/2), 1.15 eV for Sn on P (−), 5.03 eV for Cd on P (4−, spin 1/2), 3.81 eV for Cd on P (3−), 1.30 eV for the P vacancy (−), 1.41 eV for Cd on Sn (−, spin 1/2), 4.37 eV for interstitial P (3−), 3.31 eV for Cd on P (2−, spin 1/2), 2.53 eV for Cd on P (−) and 2.59 eV for interstitial P (−). Where a defect costs more at a greater charge, by these energies it never takes that charge with the Fermi level in the gap. Cd on Sn (2−) has 4 P at 2.53 Å, where Sn had 4 P at 2.52 Å.", "The P vacancy (3+), the P vacancy (2+), Cd on P (5+) and Cd on P (4+) are left out, since each doesn't hold that charge here, and takes electrons from the valence band or from distant atoms. Interstitial P (2−) is left out, since it doesn't hold that charge here, and gives electrons to the conduction band or to distant atoms. Whether a defect holds a charge was tested only in PBEsol or r²SCAN, so a state that is left out might be held with the Fermi level between r²SCAN's band edge and HSE06's. Both limits lie beyond r²SCAN's own band edges, so such a state could pin the Fermi level sooner. A hole or an electron in a wide orbital that is made of a band's own states is taken to move with that band's edge from r²SCAN to HSE06. The formation energies above include that change, which is 0.15 eV for interstitial Cd (+, spin 1/2), 0.48 eV for interstitial Sn (4+), 0.24 eV for interstitial Sn (3+, spin 1/2), 0.15 eV for the P vacancy (4−, spin 1/2), 0.15 eV for Cd on P (2−, spin 1/2) and 0.24 eV for Cd on Sn (−, spin 1/2).", "The remaining notes are on the crystal's structure and ground state.", "At its size, the gap in r²SCAN+rVV10 is typically 20 to 40% too narrow, by our tests, and can be under half the real one."]}, "run_times": {"this_property": ["Our DFT code, r²SCAN single point, 2 runs (8 atoms): 8 s (75 k-points) and 13 s (200 k-points) on 4 vCPUs (AMD EPYC).", "Our DFT code, r²SCAN single point with band energies, 3 runs (8 atoms): from 8 s (5×5×5 k-mesh, bands at 4 k-points) to 20 s (147 k-points, bands at 70 k-points) on 4 vCPUs (AMD EPYC), summing to 37 s.", "Our DFT code, HSE06 single point (8 atoms, 75 k-points): 27 s on 16 vCPUs (AMD EPYC).", "Our DFT code, r²SCAN DFPT Γ-point phonons, permittivity and Born charges with their ground state (8 atoms, 147 k-points, 147-point k-mesh for the density and further k-points of its own for the field's response): 46 s on 16 vCPUs (AMD EPYC).", "pydefect, finite-size charge corrections, 104 runs: 2 to 3 s each on 4 vCPUs (AMD EPYC), summing to 3.8 min.", "Its runs, timed or not, include those on the perfect crystal, and any on an element, but not those behind its hull of competing phases."]}}